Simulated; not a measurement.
{"formula": "Y4Pt3Au", "space_group": "Pmm2", "property": "plasma frequency and Fermi velocity", "method": {"name": "r²SCAN", "program": "The DFT code and BoltzTraP2 26.3.1", "known_error": "In our tests on 28 metals, its plasma frequencies missed the measured ones by 13% in the median and were mostly too high, most of all in the magnets Fe and FeSn, at 1.7 and 2.6 times the measured."}, "notes": ["BoltzTraP2 interpolated the bands from 501 irreducible k-points. The sums over the Fermi surface are at 300 K, without spin–orbit coupling. The plasma frequency is Drude's, unscreened. All electrons are taken to have one mean free path λ, which isn't calculated. Correlations that make electrons heavier are left out."], "structure": {"cell": {"a": 3.771, "b": 4.511, "c": 10.599}, "sites": [["Y", "1a", 0, 0, 0], ["Y", "1b", 0, 0.5, 0.2836], ["Y", "1c", 0.5, 0, 0.502], ["Y", "1d", 0.5, 0.5, 0.7706], ["Pt", "1a", 0, 0, 0.7278], ["Pt", "1b", 0, 0.5, 0.5529], ["Pt", "1c", 0.5, 0, 0.2261], ["Au", "1d", 0.5, 0.5, 0.0531]], "relaxed_in": "r²SCAN", "starting_structure": "a calculated one from the Alexandria database"}, "values": {"plasma_frequency_eV": 4.46, "rms_fermi_velocity_1e5_m_per_s": 5.1, "resistivity_times_mean_free_path_1e-16_ohm_m2": 13.9, "lowest_plasma_frequency_eV": 3.2, "highest_plasma_frequency_eV": 5.28, "resistivity_times_mean_free_path_along_best_axis_1e-16_ohm_m2": 10.2, "resistivity_times_mean_free_path_along_worst_axis_1e-16_ohm_m2": 29.7}, "ground_state": {"method": "r²SCAN", "program": "dft", "energy_above_hull_meV_per_atom": 7, "magnetic_order": "none"}, "notes_on_the_results": {"notes": ["The plasma frequency is 5.28 eV along b, 4.64 along a and 3.20 along c, with a root mean square of 4.46. On their own k-mesh, these sums have 0.66 states per eV and atom at the Fermi level.", "The resistivity times λ is 10.2 × 10⁻¹⁶ Ω m² along b, 11.8 along a and 29.7 along c, with a harmonic mean of 13.9."]}, "run_times": {"this_property": ["r²SCAN single point with band energies (8 atoms, 252 k-points, bands at 84 k-points): 28 s on 4 vCPUs (AMD EPYC).", "r²SCAN single point with band energies, 4 runs (8 atoms, 252 k-points): from 11 s (bands at 210 k-points) to 23 s (bands at 320 k-points) on 16 vCPUs (AMD EPYC), summing to 76 s.", "BoltzTraP2, band interpolation and Boltzmann transport, 3 runs (8 atoms, 6 bands): from 4 s (84 irreducible k-points) to 7 s (501 irreducible k-points) on 4 vCPUs (AMD EPYC), summing to 18 s.", "Together these used 23 vCPU-minutes."]}}